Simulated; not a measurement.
{"formula": "RbK2UBr6", "space_group": "R3", "property": "effective masses", "method": {"name": "r²SCAN+U without spin–orbit coupling or phonons, as the bare bands' conductivity masses, averaged over each edge's carriers at 300 K", "program": "The DFT code and BoltzTraP2 26.3.1"}, "notes": ["A carrier's mass is the harmonic mean over directions.", "The distance to the next band is the least at one k-point, among the states within 0.1 eV of the edge.", "A density-of-states mass is that of one band with both spins which would hold as many carriers.", "The moments are held in their order, which a real crystal may have lost at 300 K. Another order, even of nearly the same energy, can halve or double a heavy mass.", "Values are capped at 50 mₑ. A heavier mass is only rough, and the interpolation's noise can make it far too light.", "These masses can depend strongly on the U, and with the same U two codes differed by a quarter in one of our tests. Real carriers in such a crystal may hop as small polarons, which are left out.", "In reality an actinide's 5f bands are much changed by spin–orbit coupling and by correlation, which are left out, so the figures for any edge that is made of them are only a rough guide.", "Coordinates of k are in the reciprocal axes of the conventional cell.", "The remaining notes are on the crystal's structure and ground state.", "The ground state's moments on uranium are the spins alone, without the orbital moments that spin–orbit coupling brings. The real moments on uranium, and their order, may be quite different, or they may vanish.", "In our tests on UO₂, CeO₂ and CeF₃, the gap in r²SCAN+U was about 1 to 3 eV too narrow (against the measured gaps in Chen and Kaltsoyannis, J. Phys. Chem. C 126, 11426, 2022; Lukens et al., Chemical Science, 2023; and Itoh et al., Journal of Luminescence, 2009).", "With spin–orbit coupling a gap in r²SCAN+U is usually too narrow, so it needn't be nearer the real one than the gap without.", "r²SCAN+U can choose the wrong magnetic order, or give one to a crystal that really has none."], "caution": "Some of these results are doubtful; see the notes after them.", "structure": {"cell": {"a": 8.198, "c": 21.389}, "sites": [["Rb", "3a", 0, 0, 0], ["K", "3a", 0, 0, 0.2036], ["K", "3a", 0, 0, 0.7158], ["U", "3a", 0, 0, 0.5115], ["Br", "9b", 0.0475, 0.3444, 0.1065], ["Br", "9b", 0.059, 0.6723, 0.2651]], "relaxed_in": "r²SCAN+U (U = 1 eV on uranium)", "starting_structure": "a calculated one from the Alexandria database"}, "values": {"electron_mass_mₑ": 46, "electron_masses_by_direction_mₑ": {"in the ab plane": "over 50", "along c": 30}, "electron_density_of_states_mass_mₑ": 5.3, "effective_density_of_conduction_states_at_300_K_per_cm3": 3.1e+20, "conduction_bottom_at": "Γ", "distance_to_the_next_conduction_band_of_its_spin_eV": 0.02, "distance_to_the_conduction_bottom_of_the_other_spin_eV": 0.12, "hole_mass_mₑ": "over 50", "hole_masses_by_direction_mₑ": {"in the ab plane": "over 50", "along c": "over 50"}, "hole_density_of_states_mass_mₑ": 36, "effective_density_of_valence_states_at_300_K_per_cm3": 5.3e+21, "valence_top_at": "zone-boundary point k = (0.5, 0, 0.5)", "distance_to_the_next_valence_band_of_its_spin_eV": 0.0, "distance_to_the_valence_top_of_the_other_spin_eV": 2.56}, "ground_state": {"method": "r²SCAN+U", "program": "dft", "energy_above_hull_meV_per_atom": 35, "magnetic_order": "ferromagnetic", "kind_of_order_is_decided_in_this_method": false}, "notes_on_the_results": {"notes": ["Electrons, whose edge lies at Γ: 64 mₑ in the ab plane and 29.7 along c, with a harmonic mean of 46.1. Their density-of-states mass, that of one band with both spins which would hold as many carriers as all their valleys do, is 5.32 mₑ. At the edge's own wavevector, the next band of its spin lies 0.12 eV higher. Among the states within 0.1 eV of the edge, that vertical distance falls to about 0.02 eV. The other spin's edge lies about 0.12 eV higher.", "The valence band comes within 0.02 eV of its top at Γ too.", "Holes, whose edge lies at the zone-boundary point k = (0.5, 0, 0.5): 1200 mₑ in the ab plane and 890 along c, with a harmonic mean of 1100. Their band comes within 0.02 eV of that edge at Γ, where the gap counts as direct. Their density-of-states mass, that of one band with both spins which would hold as many carriers as all their valleys do, is 35.6 mₑ. At the edge's own wavevector, the next band of its spin lies 0.01 eV lower. Among the states within 0.1 eV of the edge, that vertical distance falls to zero. The other spin's edge lies about 2.56 eV lower.", "A check of the slopes at some points suggests that the interpolation makes the holes about 9% too heavy.", "The remaining notes are on the crystal's structure and ground state.", "The magnetic order is undecided, since the lowest states are too close to rank with confidence. The spins lie 8.2 Å or more apart and hardly couple, so they would be paramagnetic at all but the lowest temperatures."], "on_the_method": {"known_error": "We have no test on magnets or on bands as narrow as its electrons' and holes', whose masses depend strongly on the functional and the U, and whose real carriers often hop as small polarons."}}, "run_times": {"this_property": ["r²SCAN+U single point with band energies, 6 runs (10 atoms, 98 k-points, spin-polarised): from 16 s (bands at 1 k-point) to 2.3 min (bands at 320 k-points) on 16 vCPUs, summing to 5.5 min.", "BoltzTraP2, band interpolation and Boltzmann transport (10 atoms, 11 bands, 79 irreducible k-points): 4 s on 4 vCPUs (AMD EPYC).", "Together these used 88 vCPU-minutes."]}}